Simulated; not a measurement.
{"formula": "Mg7Bi5", "space_group": "C2/m", "property": "optical response and colour of a metal", "method": {"name": "r²SCAN+rVV10", "program": "dft", "known_error": "In our tests on 21 metals, its reflectance near 633 nm missed the measured one by 4 percentage points in the median, but by 19 to 28 in copper, TiN and AuAl₂, and in an earlier test by 38 in VN."}, "notes": ["The spectrum is that of independent particles, without local fields or spin–orbit coupling. The free electrons' damping isn't calculated, but taken as 0.1 eV. The transitions between bands are smeared by 0.1 eV, and their lifetimes, which would smooth peaks and dips, are left out.", "A reflectance is a flat surface's at normal incidence, and the colour is that of its mirror reflection in daylight. They and ε are means over polarisations. The film is free-standing and has that mean ε, and the sunlight is AM1.5G. The sphere is far smaller than the wavelength, and a value for a range is a mean over photon energy.", "The lowest plasmon is taken as the first energy at which ε₁ rises through zero with an ε₂ under 2, or under 5 if that zero is sharp. The strongest peak of energy loss can lie far higher. Over 8 eV ε₁ often grazes zero, so the plasmon can be many eV wide, and another zero could have counted. Its energy hasn't been tested against measurement."], "caution": "Some of these results are doubtful; see the notes after them.", "structure": {"cell": {"a": 14.618, "b": 4.071, "c": 11.88, "beta": 107.1}, "sites": [["Mg", "2a", 0, 0, 0], ["Mg", "4i", 0.1588, 0, 0.5385], ["Mg", "4i", 0.2457, 0, 0.8544], ["Mg", "4i", 0.4503, 0, 0.7156], ["Bi", "2d", 0, 0.5, 0.5], ["Bi", "4i", 0.2002, 0, 0.3054], ["Bi", "4i", 0.3855, 0, 0.0845]], "relaxed_in": "r²SCAN+rVV10", "starting_structure": "a calculated one from the Alexandria database"}, "values": {"unscreened_plasma_energy_of_free_electrons_eV": 3.27, "least_unscreened_plasma_energy_over_polarisations_eV": 0.77, "polarisation_of_plasmon_and_onset": "in the direction in which the crystal conducts best", "lowest_plasmon_eV": 13.23, "interband_onset_eV": null, "reflectance_percent": {"450 nm": 49, "550 nm": 43, "633 nm": 39, "650 nm": 39}, "permittivity_at_633_nm": {"ε1": 16, "ε2": 8.4}, "interband_ε2": {"0.5 eV": 3.6, "0.75 eV": 3.0, "1 eV": 2.6, "1.25 eV": 3.3, "1.5 eV": 5.1, "2 eV": 8.7, "3 eV": 25, "5 eV": 7.0}, "colour_CIELAB": {"L*": 72, "a*": -1, "b*": -7, "C*": 7}, "sunlight_absorbed_by_an_opaque_piece_percent": 55, "daylight_through_a_10_nm_film_percent": 28, "width_of_hyperbolic_range_eV": 0.99, "absorption_of_a_small_sphere_in_water_um2_per_um3": {"400 to 700 nm": 7.3, "700 to 1350 nm": 5.9}, "mean_interband_ε2_from_800_to_2500_nm": 3.3}, "ground_state": {"method": "r²SCAN+rVV10", "program": "dft", "energy_above_hull_meV_per_atom": 85, "magnetic_order": "none"}, "notes_on_the_results": {"notes": ["The free electrons' plasma energy is 3.27 eV (5.5 along b, 0.9 at 17° from a and 0.8 at 34° from c). The plasmon is given for light polarised in the direction in which the crystal conducts best. That polarisation's ε₁ first rises through zero at 1.45 eV, but with an ε₂ of 4.6 that is too damped to count as a plasmon. With such a loss a zero counts only if its width is under a fifth of its energy, and this one's width is 0.39 eV. The lowest zero that is sharp, or has little loss, is the plasmon at 13.23 eV.", "Up to 8 eV, the mean ε₂ of the transitions between bands has a local peak of 26 at 3.1 eV. For light polarised in the direction in which the crystal conducts best, the ε₂ of the transitions between bands is already over 1 at 0.3 eV, the lowest energy that is looked at, so no onset is given. A clear window, in which it stays under 1 just above the plasmon, is looked for only where the plasmon lies under 5 eV.", "At 633 nm, by axis, ε is 6.8 + 7.5i along b, 19 + 9.1i at 11° from c and 23 + 8.6i at 28° from a. Depending on the polarisation, the reflectance runs from 31 to 44%, a contrast of 13 points.", "Between 0.5 and 5 eV, a small sphere of it in water absorbs with its most prominent peak at 1.32 eV, where its cross-section for each volume is 12 μm² per μm³ and ε is −3.3 + 4.3i for the polarisation that absorbs most. By 5 eV that cross-section has risen further, to 72. The sphere's plasmon needs ε₁ near −3.5 and a small ε₂.", "From 0.3 eV, the lowest energy that is looked at, to 1.29 eV the crystal is hyperbolic: ε₁ is negative for one polarisation and positive for another, and in both larger in size than ε₂. The loss matters least at 0.65 eV, where ε is −58 + 13i along b and 13 + 2.1i nearly perpendicular to the ab plane. Its upper end is set by the negative ε₁, and just beyond it ε is −4.0 + 4.2i along b.", "Its free electrons move almost only along one direction. Such a metal often opens a gap by a Peierls distortion, which needs a larger cell or less symmetry than the relaxation allows.", "The remaining notes are on the crystal's structure and ground state.", "Spin–orbit coupling takes the ground state's density of states at the Fermi level from 0.13 to 0.18 per eV per atom."]}, "run_times": {"this_property": ["r²SCAN+rVV10 single point with independent-particle optics (12 atoms, 192 k-points, 96-point k-mesh for the optics, 165 bands, k·p interpolation between the k-points): 54 s on 16 vCPUs (AMD EPYC)."]}}